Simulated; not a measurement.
{"formula": "Y5As2O10Cl", "space_group": "C2/m", "property": "spin–orbit splittings at the band edges", "method": {"name": "r²SCAN with spin–orbit coupling", "program": "dft", "known_error": "In our tests on 11 semiconductors with no atom heavier than tellurium, r²SCAN's split-off energies were typically 5% under the measured ones (in Carrier and Wei, arXiv:cond-mat/0403409), while its gaps are usually too narrow, and its spin splittings have had only one test against measurement (Sakano et al., arXiv:1205.3005)."}, "notes": ["The bands, and so the gap, were made self-consistent with spin–orbit coupling, with no atom moved.", "The crystal has an inversion, which with time reversal keeps every level twofold, so no band's spins are split.", "Coordinates of k are in the reciprocal axes of the conventional cell.", "The remaining notes are on the crystal's structure and ground state.", "The gap in r²SCAN is typically 20 to 30% too narrow, by our tests."], "structure": {"cell": {"a": 11.945, "b": 5.522, "c": 8.693, "beta": 115.13}, "sites": [["Y", "2a", 0, 0, 0], ["Y", "4i", 0.257, 0, 0.8793], ["Y", "4i", 0.4987, 0, 0.2907], ["As", "4i", 0.2143, 0, 0.3947], ["O", "4i", 0.3657, 0, 0.4094], ["O", "8j", 0.1198, 0.2524, 0.9115], ["O", "8j", 0.1415, 0.2379, 0.2424], ["Cl", "2c", 0, 0, 0.5]], "relaxed_in": "r²SCAN", "starting_structure": "a guess, made by putting other elements into another crystal's structure, and relaxing or resizing it with learned potentials"}, "values": {"r²SCAN_gap_without_the_coupling_eV": 3.62, "r²SCAN_gap_with_the_coupling_eV": 3.62, "valence_top_at": "near k = (0, 0.2, 0)", "conduction_bottom_at": "zone-boundary point k = (1, 0, −0.5)", "valence_spin_splitting_meV": 0, "valence_spin_splitting_coefficient_α_eV_Å": 0, "conduction_spin_splitting_meV": 0, "conduction_spin_splitting_coefficient_α_eV_Å": 0}, "ground_state": {"method": "r²SCAN", "program": "dft", "energy_above_hull_meV_per_atom": 0, "magnetic_order": "none"}, "notes_on_the_results": {"notes": ["Without the coupling, neither edge is a threefold level that lies clear of the other bands, so no split-off energy is given."]}, "run_times": {"this_property": ["r²SCAN+SOC single point with band energies (18 atoms, 45 k-points, with a search for the band edges over many further k-points): 15 s on 16 vCPUs (AMD EPYC)."]}}